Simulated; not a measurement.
{"formula": "LiBr·H2O", "space_group": "Cmcm", "property": "barrier to an ion's migration", "of": {"ion": "H", "charge": 1, "mechanism": "vacancy", "path": "the easiest that leads in all three directions"}, "method": {"name": "r²SCAN in a supercell, on paths from nudged elastic bands in the learned potential PET-MAD", "program": "The DFT code, with UPET 0.3.1 and ASE 3.30 for the paths", "known_error": ""}, "notes": ["The barrier is the least energy, above the lowest form of one isolated vacancy, at which the hops that were found join into one network in three directions. The energy to make the vacancy, its binding to other defects, and zero-point motion are left out.", "The potential's own figures, the hops' lengths and the size corrections come from structures that the learned potential PET-MAD relaxed and DFT didn't. The potential was trained on r²SCAN, and has no notion of charge.", "Each energy has its own size correction, for the strain between the defect and its periodic copies, which the potential finds in a cell of 320 atoms.", "For such a defect a potential can be much farther from DFT than for a simple ion in a salt.", "The search follows a limited number of forms and hops, and can miss a lower path.", "Fixed settings of the search for hops, unless a run says otherwise: BFGS relaxes the defect's forms to 0.015 eV/Å or for 150 steps, whichever comes first. Each hop is first relaxed halfway along, in up to 5 of the roomiest ways past the atoms in between. Only hops that may bear on a barrier, and a few more, get a band, by one of those ways. Another way gets one only if its middle lies below that band's top, so a lower way can be missed. A band starts with 5 to 9 images between its ends, and has springs of 1 eV/Å² and the improved tangent. FIRE moves it to 0.3 eV/Å or for 25 steps, and then, with its top image climbing and looser limits for the others, to 0.04 eV/Å or for 80 steps. A band that passes a resting place is split there. A top image that hasn't settled is then moved on its own, by BFGS. A hop is given up if its ends relax to other places, if over 0.12 eV/Å is left on its top image, or if an atom jumps over 2.2 Å between images. In a larger cell BFGS relaxes each form and saddle to 0.01 eV/Å or for 110 steps, with a saddle kept from moving along its unstable mode, or along its band if none is found. It counts as lost there if its fastest atom's distance to one of its 4 nearest neighbours changes by over 0.3 Å. Any band still running 120 minutes into the search is stopped, and so is any relaxation at 180 minutes.", "Fixed settings of the denser bands in PET-MAD: up to 12 hops that still have no saddle, and may decide the easiest path or the barrier that was asked for, get such bands from two starts, and keep the lower. Those have 7 to 35 images between their ends, whatever number the run has set, and springs of 5 eV/Å². FIRE moves them whole for up to 250 steps, and only then do their top images climb, by BFGS. They are given up 220 minutes into the search, and in this potential the search's other two limits on time are 180 minutes longer than usual.", "Fixed settings of DFT's correction of a hop: it takes up to 10 quasi-Newton steps, which start from the potential's force constants and move no atom over 0.2 Å. They end once the next is predicted to change the energy by under 0.02 eV, or 0.06 after the last that is allowed, and that change is added. A saddle whose first forces reach 0.15 eV/Å (rms) is also tested by a step off it, if any step is left.", "The remaining notes are on the crystal's structure and ground state.", "The gap in r²SCAN is typically 20 to 30% too narrow, by our tests."], "caution": "Some of these results are doubtful; see the notes after them.", "structure": {"cell": {"a": 8.062, "b": 7.97, "c": 7.898}, "sites": [["Li", "4a", 0, 0, 0], ["Li", "4c", 0, 0.3068, 0.25], ["O", "8f", 0, 0.2573, -0.0013], ["H", "16h", 0.0946, 0.3056, 0.5614], ["Br", "8g", 0.2432, 0.0258, 0.25]], "relaxed_in": "r²SCAN", "starting_structure": "a measured one from the Crystallography Open Database"}, "values": {"barrier_in_all_three_directions_eV": 0.96, "hops_calculated_in_DFT": [{"between": "the spread-out vacancy and the plain vacancy", "atoms_move_in_step": false, "atoms_move_by_Å": [3.59, 1.15, 1.11], "saddle_above_the_lowest_form_eV": 0.8}, {"between": "the plain vacancy and the plain vacancy", "length_Å": 3.59, "saddle_above_the_lowest_form_eV": 0.8}, {"between": "the spread-out vacancy and the spread-out vacancy", "atoms_move_in_step": false, "atoms_move_by_Å": [3.25, 1.15, 1.15, 1.11, 1.11], "saddle_above_the_lowest_form_eV": 0.82}, {"between": "the plain vacancy and the plain vacancy", "length_Å": 3.25, "direction": "in the bc plane", "saddle_above_the_lowest_form_eV": 0.82}, {"between": "the spread-out vacancy and the plain vacancy", "atoms_move_in_step": false, "atoms_move_by_Å": [3.35, 1.15, 1.11], "saddle_above_the_lowest_form_eV": 0.96}, {"between": "the plain vacancy and the plain vacancy", "length_Å": 3.35, "direction": "along ⟨102⟩", "saddle_above_the_lowest_form_eV": 0.96}, {"between": "the spread-out vacancy and the spread-out vacancy", "atoms_move_in_step": false, "atoms_move_by_Å": [3.35, 1.15, 1.15, 1.11, 1.11], "saddle_above_the_lowest_form_eV": 0.98}, {"between": "the spread-out vacancy and the plain vacancy", "atoms_move_in_step": false, "atoms_move_by_Å": [2.98, 1.15, 1.11], "saddle_above_the_lowest_form_eV": 0.99}], "energy_above_the_lowest_form_eV": {"the spread-out vacancy": 0.0, "the plain vacancy": 0.27}, "neighbours_of_the_ion_that_moves_farthest": {"at_the_limiting_saddle": "2 O at 1.25 Å and 2 H at 1.65 Å", "nearest_other_atom_there": "Li at 2.54 Å", "nearest_O_there_had_they_not_moved": "1.95 to 1.99 Å", "nearest_O_when_it_is_on_its_lattice_site": "1 at 0.98 Å"}, "size_correction_in_the_barrier_eV": -0.02, "by_the_learned_potential_alone": {"barrier_in_all_three_directions_eV": 0.77, "energies_along_the_limiting_hop_without_size_correction_eV": [0.0, 0.13, 0.16, 0.37, 0.61, 0.78, 0.58, 0.25, 0.07], "limiting_hop_bows_by_Å": 0.5}}, "ground_state": {"method": "r²SCAN", "program": "dft", "energy_above_hull_meV_per_atom": 0, "magnetic_order": "none"}, "notes_on_the_results": {"notes": ["The supercell has 80 atoms and repeats every 11.2 Å, with the crystal's lattice held. The vacancy is made by removing H⁺, against a uniform background charge. That sets only the whole cell's charge, and a real vacancy may take another.", "As the potential relaxes it, without DFT, the vacancy is spread out, with 2 H atoms off their sites in place of 3, whose sites span 5.71 Å. It is 0.12 eV higher on a single site.", "The potential, which knows no charge, moves atoms of another element by over 0.7 Å, so DFT also started the charged vacancy without that move. The two starts ended differently. At its last step, settled or not, the one without the move lay 0.24 eV above the lowest form in r²SCAN.", "The vacancy and the saddle were both started with a spin, and ended with none.", "On the potential's vacancy and saddle, r²SCAN found forces of 0.06 eV/Å (rms). Relaxing them in r²SCAN moved atoms by up to 0.12 Å. That took 1 step for the vacancy and 1 step for the saddle.", "Of 16 candidate hops, the potential has a finished band for 12. The search dropped 2 of the 16 beforehand, for lying over about 5 eV halfway or for sliding to another resting place. With no correction for the cell's size, it has the limiting hop's top at 0.78 eV. The lowest hops that this calculation left to the potential are one from the plain vacancy to the plain vacancy, of 1.53 Å along a, with its top at 0.08 eV; one from the spread-out vacancy to the plain vacancy, in which 2 atoms move together, by 1.15 and 1.11 Å, at 0.11 eV. Those with no finished band include one from the plain vacancy to the plain vacancy, of 4.71 Å in the ab plane, whose roughly relaxed middle lies at 1.43 eV.", "The easiest path, which crosses the crystal along a, takes 0.27 eV, by a calculation that rests partly on structures which only the potential relaxed.", "In the supercell the potential has 0.11 eV for the saddle that limits its own easiest path, and on the same structures, with no atom moved, a second potential, PET-OMat, has 0.20 eV."]}, "run_times": {"this_property": ["The learned potential PET-MAD, relaxations and nudged elastic bands for a vacancy's hops, then single points of the smaller cell in PET-OMat (79 atoms, at least 12 paths, minima and saddles relaxed again with 319 atoms): 66 min on 16 vCPUs (AMD EPYC).", "The learned potential PET-MAD, finite-difference Hessian to precondition DFT's steps, 11 runs (79 atoms): 71 s to 1.8 min each on 4 vCPUs (AMD EPYC), summing to 16 min.", "r²SCAN single point, 25 runs (79 atoms, 1 k-point, spin-polarised, charged cell): 20 to 42 s each on 4 vCPUs (AMD EPYC), summing to 12 min.", "Together these used 20 vCPU-hours."]}}